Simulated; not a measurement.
{"formula": "Cs3CaV2O8", "space_group": "C2/m", "property": "electric field gradients and quadrupole couplings", "method": {"name": "r²SCAN", "program": "dft", "known_error": "In our tests on 74 crystals, none a known magnet or with a U, 83 quadrupole couplings lay typically 10% from the measured ones, but small ones can be far off, and in four salts with nearly degenerate d orbitals Fe's Mössbauer splittings were mostly 1.6 to 3 times too large."}, "notes": ["The gradients are for atoms at rest. Vzz is the tensor's principal value of largest size. A coupling is the size of eQVzz/h, for the isotope's tabulated quadrupole moment Q (Stone, IAEA, INDC(NDS)-0833, 2021). A site's number counts its element's sites in the structure's order.", "The gradients are those of the magnetic state, whose order, uneven filling of the orbitals or slight distortion can give a site a gradient or an asymmetry that the structure's symmetry forbids. Where it makes a site's atoms differ, the largest is given. An NQR line leaves out the hyperfine field of that order, which would split it.", "The remaining notes are on the crystal's structure and ground state.", "r²SCAN can give a metal moments that are too large, or that the real one lacks, and can choose the wrong order."], "caution": "Some of these results are doubtful; see the notes after them.", "structure": {"cell": {"a": 10.659, "b": 6.219, "c": 8.23, "beta": 92.26}, "sites": [["Cs", "2a", 0, 0, 0], ["Cs", "4i", 0.3352, 0, 0.7072], ["Ca", "2c", 0, 0, 0.5], ["V", "4i", 0.3282, 0, 0.269], ["O", "4i", 0.1801, 0, 0.3421], ["O", "4i", 0.3183, 0, 0.063], ["O", "8j", 0.0909, 0.2731, 0.6676]], "relaxed_in": "r²SCAN", "starting_structure": "a calculated one from the Alexandria database"}, "values": {"sites": {"Cs1": {"Vzz_1e21_V_per_m2": 5.0, "asymmetry": 0.33, "isotope": "133Cs", "quadrupole_coupling_size_MHz": 0.414, "highest_NQR_line_MHz": 0.088}, "Cs2": {"Vzz_1e21_V_per_m2": 3.88, "asymmetry": 0.44, "isotope": "133Cs", "quadrupole_coupling_size_MHz": 0.322, "highest_NQR_line_MHz": 0.068}, "Ca": {"Vzz_1e21_V_per_m2": 0.53, "asymmetry": 0.38, "isotope": "43Ca", "quadrupole_coupling_size_MHz": 0.523, "highest_NQR_line_MHz": 0.11}, "V": {"Vzz_1e21_V_per_m2": -0.82, "asymmetry": 0.44, "Vzz_axis": "towards a neighbouring O", "isotope": "51V", "quadrupole_coupling_size_MHz": 1.03, "highest_NQR_line_MHz": 0.216}, "O1": {"Vzz_1e21_V_per_m2": 1.15, "asymmetry": 0.26, "isotope": "17O", "quadrupole_coupling_size_MHz": 0.71, "highest_NQR_line_MHz": 0.21}, "O2": {"Vzz_1e21_V_per_m2": 5.87, "asymmetry": 0.26, "isotope": "17O", "quadrupole_coupling_size_MHz": 3.63, "highest_NQR_line_MHz": 1.08}, "O3": {"Vzz_1e21_V_per_m2": 3.15, "asymmetry": 0.94, "isotope": "17O", "quadrupole_coupling_size_MHz": 1.95, "highest_NQR_line_MHz": 0.521}}}, "ground_state": {"method": "r²SCAN", "program": "dft", "energy_above_hull_meV_per_atom": 63, "magnetic_order": "ferromagnetic", "kind_of_order_is_decided_in_this_method": false}, "notes_on_the_results": {"notes": ["By Löwdin's projections, V's d orbitals hold 3.30 electrons, and dxy + dx²−y² − (dxz + dyz)/2 − dz² is −0.01, with z along the axis of Vzz. These counts move charge from anions to cations, so they compare only between sites with like neighbours, and to about 0.03 electron. A positive imbalance makes Vzz more positive, but uneven p orbitals, which aren't counted, often outweigh it.", "At Cs1, Cs2, Ca, O1, O2 and O3, a coarser mesh of k-points may change the gradient by up to a quarter, or by 0.04 × 10²¹ V/m² where it is small.", "Where the asymmetry is near 1, Vzz's sign and axis say little.", "The remaining notes are on the crystal's structure and ground state.", "The crystal's relaxation began in space group P-3m1 with 14 atoms in the primitive cell, and didn't keep that symmetry.", "The magnetic order is undecided, since the lowest states are too close to rank with confidence.", "The ground state's Fermi level lies about 0.2 eV below a gap of about 3.8 eV, with 1 hole between them for every 14 atoms. The crystal's carriers and moments are those of holes in its anions' p bands. A functional without exact exchange spreads such holes too far, and so can a hybrid on the same symmetric structure. A real crystal would probably trap them, on single anions or in bonds between two, and not be a magnetic metal."]}, "run_times": {"this_property": ["r²SCAN single point with electric field gradients, 2 runs (28 atoms, spin-polarised): 36 s (108 k-points) and 65 s (200 k-points) on 16 vCPUs (AMD EPYC).", "r²SCAN single point (28 atoms, 189 k-points, spin-polarised): 1.8 min on 16 vCPUs (AMD EPYC).", "Together these used 55 vCPU-minutes."]}}